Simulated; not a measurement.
{"formula": "K2SrThTe4", "space_group": "P2/m", "property": "relaxed structure and formation energy", "method": {"name": "r²SCAN+rVV10", "program": "our DFT code"}, "notes": ["A learned potential took the relaxation's first steps, and DFT finished it. No distortion of lower symmetry was looked for, except any that an order of spins or orbitals brings, so the crystal may be unstable against one.", "The values with spin–orbit coupling rest on a further run, with no atom moved. All the others leave it out. In our tests on ThN and ThTe, the coupling raised the formation energy by 0.01 eV per atom in our DFT code, but by 0.06 and 0.03 in VASP.", "The hull is built from a list of measured and predicted phases of these elements, in the same method. Most of those were relaxed by a learned potential and then loosely by DFT, which in a few left the potential's cell as it was.", "In our tests the cohesive energies of Th to Cm missed by up to 1 eV per atom.", "A label such as K1 counts that element's sites, in the structure's order.", "The formation energy is relative to bcc K, fcc Sr (ferromagnetic in r²SCAN+rVV10, unlike the real metal; the moments lower that metal by about 8 meV per Sr atom), fcc Th and trigonal Te.", "Our list of phases has no other structure of this formula, so none was compared.", "Thorium has no stable isotope, so this crystal is radioactive.", "The gap in r²SCAN+rVV10 is typically 20 to 30% too narrow, by our tests.", "With spin–orbit coupling a gap in r²SCAN+rVV10 is usually too narrow, so it needn't be nearer the real one than the gap without."], "values": {"formation_energy_eV_per_atom": -1.604, "energy_above_hull_meV_per_atom": 9, "cohesive_energy_eV_per_atom": 4.12, "band_gap_eV": 1.68, "gap_is_direct": true, "least_direct_gap_eV": 1.68, "density_g_per_cm3": 4.93, "volume_Å3_per_atom": 38.25, "magnetic_order": "none", "formation_energy_with_spin_orbit_eV_per_atom": -1.6, "band_gap_with_spin_orbit_eV": 1.49, "least_direct_gap_with_spin_orbit_eV": 1.49, "dimensions_of_bonding": 3, "is_polar": false, "nearest_neighbours_Å": {"Th–Te": 3.11, "Sr–Te": 3.3, "K–Te": 3.44}, "neighbours": {"K1": "6 Te (4 at 3.58 and 2 at 3.62 Å) [KTe₆ octahedron, angles 82 to 98°]", "K2": "6 Te (2 at 3.44 and 4 at 3.47 Å) [KTe₆ octahedron, angles 81 to 99°]", "Sr": "6 Te (4 at 3.30 and 2 at 3.31 Å) [SrTe₆ octahedron, angles 84 to 96°]", "Th": "6 Te (2 at 3.11 and 4 at 3.18 Å) [ThTe₆ octahedron, angles 86 to 94°]", "Te1": "1 Th at 3.11 Å, 2 Sr at 3.30 Å and 3 K (2 at 3.47 and 1 at 3.62 Å)", "Te2": "2 Th at 3.18 Å, 1 Sr at 3.31 Å and 3 K (1 at 3.44 and 2 at 3.58 Å)"}, "lowest_mixture_of_other_formulas": [{"formula": "K2ThTe3", "space_group": "C2/m", "share_of_atoms": 0.75, "formation_energy_eV_per_atom": -1.471, "structure_is_by_analogy": true}, {"formula": "SrTe", "space_group": "Fm-3m", "share_of_atoms": 0.25, "formation_energy_eV_per_atom": -2.04, "structure_is_from": "the Materials Project"}], "energy_above_that_mixture_meV_per_atom": 9}, "structure": {"cell": {"a": 8.111, "b": 4.674, "c": 8.499, "beta": 108.22}, "sites": [["K", "1a", 0, 0, 0], ["K", "1e", 0.5, 0.5, 0], ["Sr", "1f", 0, 0.5, 0.5], ["Th", "1g", 0.5, 0, 0.5], ["Te", "2m", 0.2577, 0, 0.7208], ["Te", "2n", 0.2741, 0.5, 0.2818]], "relaxed_in": "r²SCAN+rVV10", "before_relaxation": {"source": "a calculated one from the Alexandria database", "space_group": "P2/m", "cell": {"a": 8.19, "b": 4.706, "c": 8.65, "beta": 107.99}, "sites": [["K", "1a", 0, 0, 0], ["K", "1e", 0.5, 0.5, 0], ["Sr", "1f", 0, 0.5, 0.5], ["Th", "1g", 0.5, 0, 0.5], ["Te", "2m", 0.2581, 0, 0.7173], ["Te", "2n", 0.2772, 0.5, 0.2863]]}}, "notes_on_the_results": {"notes": ["Through its 6 Te, Sr shares edges with 2 Sr and 4 Th. Through its 6 Te, Th shares edges with 4 Sr and 2 Th. That count leaves out K.", "No moments survive from a start with parallel spins.", "The band gap is direct, at Γ."], "on_the_method": {"known_error": "On compounds with a large volume per atom in our tests, it missed measured formation enthalpies by 0.06 eV per atom and volumes by 1.7% on average. Its competing phases and elements may have used any of our builds. Put on one zero, their energies agreed within 0.13 meV per atom in nine of ten, but about one magnetic run in fifty ended in another state."}}, "run_times": {"relaxation_and_ground_state": ["The learned potential PET-MAD, first guess at the structure, which DFT may not use (8 atoms): 12 s on 4 vCPUs (AMD EPYC).", "Our DFT code, r²SCAN+rVV10 single point, 2 runs (8 atoms): 11 s (24 k-points) and 39 s (32 k-points, spin-polarised) on 4 vCPUs (Intel Xeon).", "Our DFT code, r²SCAN+rVV10 relaxation (8 atoms, 32 k-points, 6 steps): 32 s on 4 vCPUs (Intel Xeon).", "Our DFT code, r²SCAN+rVV10 relaxation (8 atoms, 120 k-points, 2 steps): 10 s on 16 vCPUs (Intel Xeon).", "Our DFT code, r²SCAN+rVV10 single point with band energies (8 atoms, 32 k-points, bands at 88 k-points): 10 s on 16 vCPUs (Intel Xeon).", "Our DFT code, r²SCAN+rVV10 single point with band energies (8 atoms, 32 k-points, bands at 12 k-points): 27 s on 4 vCPUs (Intel Xeon).", "Our DFT code, r²SCAN+rVV10+SOC single point with band energies, 2 runs (8 atoms, 24 k-points): 17 s (bands at 11 k-points) and 20 s (with a search for the band edges over many further k-points) on 16 vCPUs.", "Together these used 23 vCPU-minutes."]}}